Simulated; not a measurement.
{"formula": "HfTa5C5", "space_group": "C2/m", "property": "core-level shift in X-ray photoemission", "of": {"line": "C 1s", "reference": "graphite, in space group 194"}, "method": {"name": "r²SCAN without spin–orbit coupling, with a core electron lifted to the Fermi level on one atom in a supercell of 44 atoms, and the valence electrons relaxed (ΔSCF). Our own script subtracts the reference crystal's result", "program": "VASP 6.6.1", "known_error": "In our tests on 43 lines of metals it missed the measured shifts by 0.3 eV on average, and Pd's and Pt's in intermetallics were about 0.6 too high."}, "notes": ["The sites of C are numbered as the structure lists them, and a value without a site is the mean over its atoms.", "A positive shift is a higher binding energy than the reference's. The initial-state part is from the level's depth in the ground state, and the screening part is positive where the hole is screened less well than in the reference. Satellites, vibrations and surfaces are left out.", "The level's depth is from the crystal's own cell, and the screening part from two runs of the supercell with the same settings, with the hole and without. There the hole's atom is a species of its own, and the others may have softer PAW files.", "The reference was calculated at its measured structure."], "values": {"binding_energy_from_the_fermi_level_eV": 282.63, "binding_energy_shift_eV": -1.77, "initial_state_part_eV": -0.58, "screening_part_eV": -1.19, "binding_energy_from_the_fermi_level_by_site_eV": {"C1": 282.45, "C2": 282.56, "C3": 282.78}, "binding_energy_shift_by_site_eV": {"C1": -1.95, "C2": -1.84, "C3": -1.62}, "initial_state_part_by_site_eV": {"C1": -0.69, "C2": -0.62, "C3": -0.49}, "screening_part_by_site_eV": {"C1": -1.27, "C2": -1.21, "C3": -1.13}, "counted_from": "the Fermi level", "reference_counted_from": "the Fermi level"}, "structure": {"cell": {"a": 9.957, "b": 4.504, "c": 6.282, "beta": 108.58}, "sites": [["Hf", "2a", 0, 0, 0], ["Ta", "2c", 0, 0, 0.5], ["Ta", "4i", 0.3286, 0, 0.6682], ["Ta", "4i", 0.3301, 0, 0.1634], ["C", "2b", 0, 0.5, 0], ["C", "4i", 0.1679, 0, 0.3379], ["C", "4i", 0.1707, 0, 0.8327]], "relaxed_in": "r²SCAN", "starting_structure": "a calculated one from the Alexandria database"}, "ground_state": {"method": "r²SCAN", "program": "our DFT code", "energy_above_hull_meV_per_atom": 32, "magnetic_order": "none"}, "run_times": {"this_property": ["VASP, r²SCAN ground state with its core levels, 2 runs: 23 s (4 atoms, 7,290 k-points) and 3.1 min (11 atoms, 672 k-points) on 16 vCPUs (AMD EPYC).", "VASP, r²SCAN ΔSCF core-level binding energy from a ground state and a core-hole run, 4 runs (48 k-points): from 6.3 min (96 atoms) to 6.8 min (44 atoms) on 16 vCPUs, summing to 26 min.", "Together these used 7.9 vCPU-hours.", "Its runs, timed or not, include those on its reference."]}}